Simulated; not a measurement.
{"formula": "Ca8Zn3CoSi8O28", "space_group": "P-4", "property": "orbital make-up of the electronic states", "method": {"name": "r²SCAN+U (U = 2.3 eV on Co), with Löwdin's projections of the states", "program": "our DFT code", "known_error": "In our tests on eleven compounds of Cr to Ni, VASP's U, which acts on other orbitals than our DFT code's, gave the d states 1 to 9 points more of the valence edge, in one made the lowest empty state another band's, and moved the d states' centre up by up to 0.4 eV and the anion's p down by up to 0.6 in the five where those were compared, while another choice of orbitals often changes a share by 10 to 60% of itself."}, "notes": ["Our DFT code projects the states on free atoms' orbitals, made orthogonal by Löwdin's method, and our own script averages over energy, so counts and shares are approximate.", "A shell's centre is the mean energy of the middle 80% of its filled states, over all its element's atoms, and its marks are the means around their 10% and 90% points. Its count includes its share of the bonds, so a formally empty shell has one too.", "What a shell has below the lowest energy that is counted, as in the 2s bands of N, O and F, is left out, so its count can be short.", "In our tests against measurement (in arXiv:1505.05245 and arXiv:2007.11150), r²SCAN put the d states of Zn and Cd 1.6 to 3.2 eV too high.", "Energies are from the valence-band top, and states are counted down to −12 eV, or −17 for Zn 3d. A shell may have gaps between its marks, so its centre is a mean and needn't be a level. Weight in a distant band can pull a mark far out, and the centre too.", "The U lowers the filled states of the shell that it acts on and raises the empty ones, so these figures depend on its size.", "The shares of the highest filled and the lowest empty state are means over any states that are degenerate with them. Those within 0.3 eV can differ, since a flatter band nearby can outweigh that state.", "The empty d shell of Ca is projected on for the shares, and not for the counts.", "The d shell of Ca is wide enough to take in part of the neighbours' states, so its weight in the filled states can be too high.", "The remaining notes are on the crystal's structure and ground state.", "In our tests on oxides, the gap in r²SCAN with a U missed measured ones by 0.5 eV on average, and was about as often too wide as too narrow.", "r²SCAN+U can choose the wrong magnetic order, or give one to a crystal that really has none."], "caution": "Some of these results are doubtful; see the notes after them.", "structure": {"cell": {"a": 11.052, "c": 4.994}, "sites": [["Ca", "4h", 0.0815, 0.2501, 0.4963], ["Ca", "4h", 0.2497, 0.5818, 0.5017], ["Zn", "1a", 0, 0, 0], ["Zn", "2g", 0, 0.5, -0.0006], ["Co", "1c", 0.5, 0.5, 0], ["Si", "4h", 0.1089, 0.7501, 0.0656], ["Si", "4h", 0.2494, 0.3908, 0.9316], ["O", "4h", 0.0519, 0.6336, 0.2196], ["O", "4h", 0.0506, 0.8659, 0.2197], ["O", "4h", 0.1085, 0.75, 0.7457], ["O", "4h", 0.1331, 0.4483, 0.7777], ["O", "4h", 0.2489, 0.2496, 0.8163], ["O", "4h", 0.2501, 0.3924, 0.2514], ["O", "4h", 0.3655, 0.4476, 0.7761]], "relaxed_in": "r²SCAN+U (U = 2.3 eV on Co)", "starting_structure": "a calculated one from the Materials Project"}, "values": {"filled_shells": {"Zn 3d": {"electrons_per_atom": 9.9, "centre_eV": -4.54, "lower_mark_eV": -6.0, "upper_mark_eV": -2.0}, "Co 3d": {"electrons_per_atom": 7.2, "centre_eV": -2.25, "lower_mark_eV": -5.2, "upper_mark_eV": -0.1}, "Si 3p": {"electrons_per_atom": 0.9, "centre_eV": -5.05, "lower_mark_eV": -7.4, "upper_mark_eV": -2.7}, "O 2p": {"electrons_per_atom": 5.2, "centre_eV": -3.52, "lower_mark_eV": -6.3, "upper_mark_eV": -1.7}}, "shares_within_0.3_eV_of_the_valence_band_top_percent": {"Co 3d": 79, "O 2p": 18, "Ca 3d": 1, "the rest": 1}, "shares_within_0.3_eV_of_the_conduction_band_bottom_percent": {"Ca 3d": 9, "O 2p": 6, "Si 3p": 1, "the rest": 83}, "shares_of_the_highest_filled_state_percent": {"Co 3d": 74, "O 2p": 24, "Ca 3d": 1, "the rest": 1}, "shares_of_the_lowest_empty_state_percent": {"Ca 3d": 8, "O 2p": 4, "Si 3p": 1, "the rest": 87}, "other_spins_edge_below_the_valence_band_top_eV": 0.84, "other_spins_edge_above_the_conduction_band_bottom_eV": 0.02, "top_and_bottom_have_opposite_spins": true}, "ground_state": {"method": "r²SCAN+U", "program": "our DFT code", "energy_above_hull_meV_per_atom": 9, "magnetic_order": "ferromagnetic", "kind_of_order_is_decided_in_this_method": false}, "notes_on_the_results": {"notes": ["The rest of the states lies in shells that aren't named, such as most elements' outer s, or in no orbital, as between the atoms. At the conduction-band bottom it is so large that the named shells are a poor description. Most metals' empty p shells aren't projected on, so their neighbours' counts and shares take in part of that weight.", "The remaining notes are on the crystal's structure and ground state.", "The magnetic order is undecided, since the lowest states are too close to rank with confidence.", "The electrons with a U may settle in several states, and this is the lowest that a search found in this cell."]}, "run_times": {"this_property": ["Our DFT code, r²SCAN+U single point with density of states, 2 runs (48 atoms, 45 k-points, 275-point k-mesh for the density of states, spin-polarised): 7.7 to 8.8 min each on 16 vCPUs (Intel Xeon).", "Of these, the runs added for the analysis of the shells (methods run: r²SCAN+U) used 2.3 vCPU-hours.", "Of these, the runs added for the analysis of the band edges (methods run: r²SCAN+U) used 2.1 vCPU-hours.", "A calculation may also rest on runs that weren't added for it."]}}